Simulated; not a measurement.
{"formula": "Zr2Ge", "space_group": "I4/mmm", "property": "plasma frequency and Fermi velocity", "method": {"name": "r²SCAN", "program": "The DFT code and BoltzTraP2 26.3.1", "known_error": "In our tests on 28 metals, its plasma frequencies missed the measured ones by 13% in the median and were mostly too high, most of all in the magnets Fe and FeSn, at 1.7 and 2.6 times the measured."}, "notes": ["BoltzTraP2 interpolated the bands from 387 irreducible k-points. The sums over the Fermi surface are at 300 K, without spin–orbit coupling. The plasma frequency is Drude's, unscreened. All electrons are taken to have one mean free path λ, which isn't calculated. Correlations that make electrons heavier are left out."], "caution": "The crystal's structure or ground state is in some doubt; see the notes after the results.", "structure": {"cell": {"a": 3.937, "c": 15.483}, "sites": [["Zr", "4c", 0, 0.5, 0], ["Zr", "4e", 0, 0, 0.1803], ["Ge", "4e", 0, 0, 0.3612]], "relaxed_in": "r²SCAN", "starting_structure": "a calculated one from the Alexandria database"}, "values": {"plasma_frequency_eV": 4.18, "rms_fermi_velocity_1e5_m_per_s": 5.05, "resistivity_times_mean_free_path_1e-16_ohm_m2": 14.7, "lowest_plasma_frequency_eV": 3.37, "highest_plasma_frequency_eV": 4.53, "resistivity_times_mean_free_path_along_best_axis_1e-16_ohm_m2": 12.7, "resistivity_times_mean_free_path_along_worst_axis_1e-16_ohm_m2": 21.2}, "ground_state": {"method": "r²SCAN", "program": "dft", "energy_above_hull_meV_per_atom": 57, "magnetic_order": "none"}, "notes_on_the_results": {"notes": ["The plasma frequency is 4.53 eV in the ab plane and 3.37 along c, with a root mean square of 4.18. On their own k-mesh, these sums have 0.52 states per eV and atom at the Fermi level.", "The resistivity times λ is 12.7 × 10⁻¹⁶ Ω m² in the ab plane and 21.2 along c, with a harmonic mean of 14.7.", "The remaining notes are on the crystal's structure and ground state.", "The crystal lies 57 meV per atom above another structure of this formula, one built by analogy with a form of Hf₂Ge, in space group I4/mcm."]}, "run_times": {"this_property": ["r²SCAN single point with band energies, 2 runs (6 atoms, 400 k-points): 9 s (bands at 65 k-points) and 15 s (bands at 161 k-points) on 4 vCPUs (AMD EPYC).", "r²SCAN single point with band energies, 3 runs (6 atoms, 400 k-points): from 7 s (bands at 387 k-points) to 10 s (bands at 320 k-points) on 16 vCPUs (AMD EPYC), summing to 26 s.", "BoltzTraP2, band interpolation and Boltzmann transport, 3 runs (6 atoms, 4 bands): from 5 s (65 irreducible k-points) to 6 s (387 irreducible k-points) on 4 vCPUs (AMD EPYC), summing to 16 s.", "Together these used 9.6 vCPU-minutes."]}}